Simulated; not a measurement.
{"formula": "CaHf2F11", "space_group": "Ibam", "property": "band gap", "method": {"name": "HSE06, without phonons or spin–orbit coupling", "program": "dft", "known_error": "In our tests HSE06 and r²SCAN disagreed on which magnets are half-metals, as on Co₂MnSi and Co₂FeSi, and we have no test of one spin's gap against measurement."}, "notes": ["HSE06 exaggerates a metal's splitting of the spins, and can make a half-metal of one that really has no such gap, or no moments.", "The calculation keeps the crystal's symmetry, so it could miss a gap that needs orbitals or charges to order, or atoms to pair.", "The remaining notes are on the crystal's structure and ground state.", "r²SCAN can give a metal moments that are too large, or that the real one lacks, and can choose the wrong order."], "caution": "The crystal's structure or ground state is in some doubt; see the notes after the results.", "structure": {"cell": {"a": 7.759, "b": 10.049, "c": 10.703}, "sites": [["Ca", "4a", 0, 0, 0.25], ["Hf", "8j", 0.1357, 0.3197, 0], ["F", "4d", 0.5, 0, 0], ["F", "8j", 0.1285, 0.7174, 0], ["F", "16k", 0.1027, 0.1832, 0.1365], ["F", "16k", 0.2361, 0.0785, 0.368]], "relaxed_in": "r²SCAN", "starting_structure": "a calculated one from the Alexandria database"}, "values": {"band_gap_eV": 0.0, "gap_of_one_spin_eV": 9.32, "sizes_of_the_largest_moments_within_atomic_spheres_μB": {"F": 0.15}}, "ground_state": {"method": "r²SCAN", "program": "dft", "energy_above_hull_meV_per_atom": 93, "band_gap_eV": 0.0, "band_gap_with_spin_orbit_eV": 0.0, "magnetic_order": "ferromagnetic", "kind_of_order_is_decided_in_this_method": false}, "notes_on_the_results": {"notes": ["It is a half-metal in HSE06: the majority spin has a gap of 9.32 eV, with the Fermi level about 0.6 eV above the gap's lower edge.", "In r²SCAN it is a half-metal too.", "The remaining notes are on the crystal's structure and ground state.", "The magnetic order is undecided, since a rougher run with opposed spins, which are slight within the atomic spheres, ended near or below parallel spins and wasn't followed up.", "The ground state's Fermi level lies about 0.1 eV below a gap of about 7.4 eV, with 2 holes between them for every 28 atoms. The crystal's carriers and moments are those of holes in its anions' p bands. A functional without exact exchange spreads such holes too far, and so can a hybrid on the same symmetric structure. A real crystal would probably trap them, on single anions or in bonds between two, and not be a magnetic metal."]}, "run_times": {"this_property": ["HSE06 single point with band energies (28 atoms, 45 k-points, bands at 14 k-points, spin-polarised): 2.7 min on 32 vCPUs (AMD EPYC)."]}}